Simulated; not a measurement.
{"material": "amorphous Zr₄₂Hf₂₆Si₁₉La₁₃ oxide", "family": "amorphous high-κ oxides", "design": {"base": "Zr", "second": "La", "second_percent": 13, "third": "Hf", "third_percent": 26, "fourth": "Si", "fourth_percent": 19, "nitrogen": 0}, "nominal_atomic_percent": {"Hf": 8.86, "La": 4.43, "O": 65.93, "Si": 6.47, "Zr": 14.31}, "method": "The learned potential PET-MAD-S 1.6 cooled 6 melts of about 101 atoms (starting temperature 4100 to 4500 K) at 89 to 98 K/ps, with its pressure corrected to DFT's, to 45% of their starting temperature, and then to 300 K in a few ps. r²SCAN+rVV10 then relaxed each glass's atoms and volume at 0 K. Springs kept the hot anions from pairing. So fast a quench leaves more disorder than a real glass has, and the composition may really crystallise or unmix. VASP then calculated the cells in r²SCAN+rVV10 at one k-point, without spin. A cell counts as relaxed if no force is over 0.15 eV/Å. A learned potential proposes how the ions follow a strain or a field, and directions in which it slides are pinned. That can leave one cell's modulus a fifth too high. The moduli are Voigt's averages, an upper bound. Neighbours are counted within 1.32 times the cation's usual distance to its three nearest anions, and their means are over the cations. The mean bond length averages each kind of bond's median. The formation energy is from the elements' crystals and molecules, whose runs had their own cutoff and k-meshes, with no correction. The electrons' responses are plain r²SCAN's. The spectrum is of independent electrons on a finer mesh, with the empty bands raised by HSE06's shift. Tauc's line is fitted where α is 30,000 to 200,000 per cm, and no gap is given where it ends well below the cells' lowest transitions. The index is at 633 nm, from ε∞ in a finite field, with that spectrum's dispersion.", "check_against_measurements": {"summary": "Against measurements on dense films and bulk glasses of oxides and oxynitrides, this method's mean error, and its root-mean-square error in a change, were: density 1% low and 5% (45 cases); Young's modulus 18% low and 21% (29 cases); index 1% high and 3% (34 cases); dielectric constant κ 3% low and 37% (76 cases); Tauc gap 13% low and 23% (31 cases, and 1 with no value). Over amorphous materials of all sorts, they were 1% high and 2% for 50 bond lengths, and 1% high and 13% for 53 coordination numbers. No formation energy or thermal conductivity was compared.", "properties": {"density": {"bar": "met", "least_change_taken_as_resolved": "12%"}, "Young's modulus": {"bar": "missed, with an error in a change of 21% (23% among films), against a bar of 11% and 64% for predicting no change", "least_change_taken_as_resolved": "26%"}, "refractive index": {"bar": "missed, with an error in a change of 4.1% among films, against a bar of 3.5% and 19% for predicting no change", "least_change_taken_as_resolved": "7%"}, "dielectric constant κ": {"bar": "missed, with an error in a change of 37% (45% among films), against a bar of 15% and 90% for predicting no change", "least_change_taken_as_resolved": "57%"}, "Tauc gap": {"bar": "missed, with an error in a change of 23%, against a bar of 9% and 39% for predicting no change", "least_change_taken_as_resolved": "26%"}, "mean bond length": {"bar": "missed, with an error in a change of 2.7% among films, against a bar of 2% and 22% for predicting no change", "least_change_taken_as_resolved": "4%"}, "mean coordination number": {"bar": "missed, with an error in a change of 13% (15% among films), against a bar of 10% and 69% for predicting no change", "least_change_taken_as_resolved": "17%"}}}, "known_limit": "In the comparison with measurements, five of nine films with much La or Zr had a calculated κ of 1.6 to 1.8 times the measured one, though two of LaLuO₃ had a third too little. So a rise in κ that comes from adding either may not be real.", "density_g_per_cm3": {"mean": 5.957, "standard_error": 0.035, "cells": 6}, "youngs_modulus_gpa": {"mean": 106.021, "standard_error": 3.874, "cells": 5}, "refractive_index": {"mean": 2.008, "standard_error": 0.002, "cells": 4}, "static_dielectric_constant": {"mean": 17.178, "standard_error": 0.159, "cells": 4}, "tauc_gap_ev": {"mean": 5.464, "standard_error": 0.032, "cells": 4}, "mean_coordination": {"mean": 5.956, "standard_error": 0.045, "cells": 6}, "mean_bond_length_angstrom": {"mean": 2.122, "standard_error": 0.008, "cells": 6}, "formation_energy_ev_per_atom": {"mean": -3.55, "standard_error": 0.005, "cells": 6}, "reuss_lower_bound_on_youngs_modulus_gpa": 89.432, "neighbours": {"Hf": {"O": {"number": 6.093, "median_distance_angstrom": 2.093}}, "La": {"O": {"number": 7.538, "median_distance_angstrom": 2.537}}, "O": {"Hf": {"number": 0.825, "median_distance_angstrom": 2.093}, "La": {"number": 0.491, "median_distance_angstrom": 2.537}, "Si": {"number": 0.393, "median_distance_angstrom": 1.63}, "Zr": {"number": 1.366, "median_distance_angstrom": 2.132}}, "Si": {"O": {"number": 4.026, "median_distance_angstrom": 1.63}}, "Zr": {"O": {"number": 6.264, "median_distance_angstrom": 2.132}}}, "spectrum": {"note": "Near and below the gap it includes the defect states that so fast a quench leaves.", "photon_energy_ev": [4.5, 5.0, 5.5, 6.0, 6.5, 7.0, 7.5, 8.0, 8.5], "epsilon_2": [0.0, 0.0, 0.041, 0.485, 1.662, 3.149, 4.107, 4.565, 4.639]}, "notes_on_the_results": {"remarks": ["Cell 1 gave no elastic constants. They came out unstable, which this method's noise can cause.", "HSE06's highest filled and lowest empty levels at Γ, which may be a defect's, lie 5.60, 5.41, 5.15, 5.27 eV apart in the cells. It puts the six levels on each side of the gap 1.16 eV further apart, on average, than r²SCAN does.", "Tauc's line is fitted to the cells' mean r²SCAN spectrum of independent electrons, raised by that much, where α is 30,000 to 200,000 cm⁻¹. α first reaches 10,000 cm⁻¹ at 5.65 eV and 100,000 cm⁻¹ at 6.20 eV.", "The cells' own indices are 2.005, 2.006, 2.013, 2.008, and those cells' mean density is 5.973 g/cm³."]}, "run_times": ["melt and quench on the learned potential PET-MAD-S 1.6 (with VASP's single points, to correct its pressure), 6 runs (100 to 103 atoms): 7,003 to 9,142 s each on 4 vCPUs (AMD EPYC).", "r²SCAN+rVV10 relaxation in VASP, 6 runs (100 to 103 atoms): 448 to 2,792 s each on 16 vCPUs (AMD EPYC, Intel Xeon).", "r²SCAN response to a field in VASP, 4 runs (100 to 103 atoms): 1,283 to 2,104 s each on 16 vCPUs (AMD EPYC, Intel Xeon).", "r²SCAN+rVV10 force constants in VASP, 4 runs (100 to 103 atoms): 754 to 2,644 s each on 16 vCPUs (AMD EPYC).", "r²SCAN+rVV10 elastic constants in VASP, with no result: 1,578 s on 16 vCPUs (Intel Xeon).", "HSE06 levels in VASP, 4 runs (100 to 103 atoms): 241 to 518 s each on 16 vCPUs (AMD EPYC, Intel Xeon).", "r²SCAN optical spectrum in VASP, 4 runs (100 to 103 atoms): 737 to 1,123 s each on 16 vCPUs (AMD EPYC, Intel Xeon).", "r²SCAN+rVV10 elastic constants in VASP, 5 runs (100 to 103 atoms): 830 to 1,688 s each on 16 vCPUs (AMD EPYC, Intel Xeon)."]}